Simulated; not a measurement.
{"material": "Ta2N", "structure_type": "anti-CdI2 type", "space_group": "P-3m1 (164)", "method": "Plane-wave PAW DFT, on a perfect, fully ordered crystal. r²SCAN, PBEsol and RPBE each relaxed it at 0 K within its space group, and searched its primitive cell for a lower electronic or magnetic state. Each keeps its own lattice. The main method is r²SCAN, whose lattice and moments any further method takes, with no such search. Spin–orbit coupling is left out unless it's named. Each film or square line is a flawless single crystal at 295 K, with the bulk's bands, and with walls that are assumed to scatter every electron diffusely. Grain boundaries, liners, surface states and confinement are left out, so the narrowest widths only show that model's limit. It's solved in the relaxation-time approximation, in which each state takes the transport time of the nearest patch of the Fermi surface in the bulk's full Boltzmann solution for scattering by phonons. A mean is over 192 evenly spread orientations, as for long grains in series.", "lab_check": "This model passed its lab check on elemental metals' films. With diffuse faces the main method differed from 16 measured rises in resistivity of thin single-crystal films, of 6 elemental metals and nearly all from one laboratory, by 39% on average (12 too low), where our limit for passing is 50%, and gave about half of the one magnet's. It differed from 12 less certain values by a factor of 1.5 on average. An earlier study of this model missed a stricter limit on more films. Lines are unchecked. No compound has a firm check.", "conventional_cell_by_method": {"r²SCAN": {"a_A": 3.0738, "c_A": 4.8948}, "PBEsol": {"a_A": 3.078, "c_A": 4.8244}, "RPBE": {"a_A": 3.1148, "c_A": 4.909}}, "primitive_cell_in_r²SCAN": {"vectors_A": [[3.0738, 0.0, 0.0], [-1.5369, 2.662, 0.0], [0.0, 0.0, 4.8948]], "fractional_sites": [["Ta", 0.3333, 0.6667, 0.2569], ["Ta", 0.6667, 0.3333, 0.7431], ["N", 0.0, 0.0, 0.0]]}, "largest_difference_from_a_fuller_solution_on_the_Cartesian_axes_at_5_to_20_nm_percent": {"r²SCAN": 0.8, "PBEsol": 0.9, "RPBE": 0.9, "r²SCAN with spin–orbit coupling": 0.8}, "widths_nm": [2, 3, 4, 5, 7, 10, 15, 20, 30, 50], "mean_resistivity_uohm_cm": {"r²SCAN": {"bulk": 19.1, "film": [43.1, 35.6, 31.6, 29.1, 26.1, 23.9, 22.2, 21.4, 20.5, 19.9], "line": [69.5, 52.6, 44.1, 39.0, 33.1, 28.6, 25.2, 23.6, 22.0, 20.8]}, "PBEsol": {"bulk": 14.8, "film": [38.8, 31.4, 27.5, 25.0, 22.1, 19.9, 18.1, 17.2, 16.4, 15.7], "line": [66.3, 49.2, 40.6, 35.3, 29.3, 24.8, 21.3, 19.5, 17.9, 16.6]}, "RPBE": {"bulk": 18.1, "film": [43.0, 35.2, 31.1, 28.5, 25.5, 23.2, 21.4, 20.5, 19.6, 19.0], "line": [70.6, 53.1, 44.3, 38.9, 32.7, 28.1, 24.6, 22.8, 21.1, 19.9]}, "r²SCAN with spin–orbit coupling": {"bulk": 20.8, "film": [47.0, 38.8, 34.4, 31.7, 28.5, 26.0, 24.2, 23.2, 22.4, 21.7], "line": [75.6, 57.3, 48.1, 42.4, 36.0, 31.2, 27.5, 25.7, 24.0, 22.6]}}, "least_and_most_of_the_orientations_tried_in_r²SCAN_uohm_cm": {"film": {"5 nm": [19.5, 37.2], "10 nm": [16.0, 29.6], "20 nm": [14.3, 25.7]}, "line": {"5 nm": [27.1, 47.5], "10 nm": [19.4, 34.3], "20 nm": [15.8, 27.9]}}, "by_top_face_in_r²SCAN_uohm_cm": {"(0001), with the current along [11-20]": {"film": {"5 nm": 36.0, "10 nm": 29.1, "20 nm": 25.5}, "line": {"5 nm": 46.5, "10 nm": 34.0, "20 nm": 27.8}}, "(0001), with the current at right angles to [11-20]": {"film": {"5 nm": 36.0, "10 nm": 29.1, "20 nm": 25.5}, "line": {"5 nm": 46.5, "10 nm": 34.0, "20 nm": 27.8}}, "(10-10), with the current along [-12-10]": {"film": {"5 nm": 32.1, "10 nm": 27.0, "20 nm": 24.5}, "line": {"5 nm": 46.5, "10 nm": 33.9, "20 nm": 27.8}}, "(10-10), with the current at right angles to [-12-10]": {"film": {"5 nm": 19.7, "10 nm": 16.0, "20 nm": 14.3}, "line": {"5 nm": 27.1, "10 nm": 19.4, "20 nm": 15.8}}, "(11-20), with the current along [0001]": {"film": {"5 nm": 19.7, "10 nm": 16.0, "20 nm": 14.3}, "line": {"5 nm": 27.1, "10 nm": 19.4, "20 nm": 15.8}}, "(11-20), with the current at right angles to [0001]": {"film": {"5 nm": 32.4, "10 nm": 27.1, "20 nm": 24.5}, "line": {"5 nm": 46.5, "10 nm": 34.0, "20 nm": 27.8}}, "(10-11), with the current along [-12-10]": {"film": {"5 nm": 35.5, "10 nm": 28.6, "20 nm": 25.2}, "line": {"5 nm": 46.7, "10 nm": 34.1, "20 nm": 27.9}}, "(10-11), with the current at right angles to [-12-10]": {"film": {"5 nm": 21.8, "10 nm": 18.3, "20 nm": 16.5}, "line": {"5 nm": 27.8, "10 nm": 21.2, "20 nm": 17.9}}}, "mean_resistivity_of_a_10_nm_line": {"range_across_methods_as_percent_of_their_mean": 23.0, "over_copper's_in_the_same_functional": {"r²SCAN": 3.52, "PBEsol": 3.09, "RPBE": 3.24, "r²SCAN with spin–orbit coupling": 3.84}}, "mean_resistivity_of_a_5_nm_line": {"range_across_methods_as_percent_of_their_mean": 18.0, "over_copper's_in_the_same_functional": {"r²SCAN": 2.69, "PBEsol": 2.46, "RPBE": 2.52, "r²SCAN with spin–orbit coupling": 2.93}}, "run_times": ["r²SCAN relaxation of the crystal, with a search for lower electronic states, in the DFT code (3 atoms): 65 s on 16 vCPUs (AMD EPYC).", "PBEsol relaxation of the crystal, with a search for lower electronic states, in the DFT code (3 atoms): 30 s on 32 vCPUs (AMD EPYC).", "RPBE relaxation of the crystal, with a search for lower electronic states, in the DFT code (3 atoms): 33 s on 32 vCPUs (AMD EPYC).", "r²SCAN phonons and phonon-limited resistivity, in the DFT code (3 atoms): 562 s on 32 vCPUs (AMD EPYC).", "PBEsol phonons and phonon-limited resistivity, in the DFT code (3 atoms): 373 s on 32 vCPUs (AMD EPYC).", "RPBE phonons and phonon-limited resistivity, in the DFT code (3 atoms): 263 s on 32 vCPUs (AMD EPYC).", "r²SCAN with spin–orbit coupling phonons and phonon-limited resistivity, in the DFT code (3 atoms): 2,359 s on 32 vCPUs (AMD EPYC)."]}